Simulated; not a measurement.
{"formula": "BaTiO3", "space_group": "C222_1", "property": "surface energy and band edges", "of": {"face": "(0 0 1)", "terminations": ["BaO2 (out of BaO3), with Ti at 1.33 Å beneath it as cut", "O (out of BaO3), with Ti at 1.30 Å beneath it as cut"]}, "method": {"name": "r²SCAN on a slab, with HSE06 for the band edges that are marked so", "program": "dft", "known_error": "In our tests on ten faces, ionisation energies were on average 0.4 eV off in HSE06 and 0.8 in r²SCAN, and up to 1.1 and 1.7 too low (MgO), and seven faces' affinities 0.3 and 0.4 eV off on average, and up to 0.9 and 1.2; the surface energy is untested."}, "notes": ["The cut shares one plane's atoms unevenly between the two sides, and a face that ends in a whole plane can have very different values.", "The cut breaks 28.0 Ba–O (2.80 to 2.89 Å) and 10.5 Ti–O (1.99 to 2.13 Å) bonds per nm², for the two new faces together.", "The slab's two sides differ, so its energy and stress are their means, and any pair of numbers is in the order of the terminations.", "The slab is bare and stoichiometric. A learned potential (PET-OMat) chose its cut and starting positions, from which r²SCAN relaxed it, with its middle held. A reconstruction may have been missed.", "The remaining notes are on the crystal's structure and ground state.", "The crystal lies 6 meV per atom above another structure of this formula, a measured one (COD 9016624) in space group R3m.", "A real form can lie above another if it is made at high pressure or temperature. DFT can also misrank two forms, as r²SCAN puts rutile above anatase, and hcp Co above bcc.", "The gap in r²SCAN is typically 20 to 30% too narrow, by our tests."], "caution": "Some of these results are doubtful; see the notes after them.", "values": {"mean_surface_energy_J_per_m2": 1.28, "ionisation_energy_eV": [4.7, 8.34], "electron_affinity_eV": [2.19, 5.83], "ionisation_energy_hse06_eV": [5.45, 9.13], "electron_affinity_hse06_eV": [1.85, 5.53], "mean_tensile_surface_stress_averaged_over_directions_N_per_m": -0.9, "outer_atoms_move_out_from_slab_middle_A": [{"Ba": 0.04, "O": {"least": -0.17, "greatest": 0.07}}, {"O": 0.1}]}, "measured": ["Measured on BaTiO3 (phase not stated): electron affinity 3.82 eV (conduction band minimum relative to vacuum).", "Measured on BaTiO3 (P4mm): electron affinity 3.82 eV."], "structure": {"cell": {"a": 5.764, "b": 9.914, "c": 13.987}, "sites": [["Ba", "4b", 0, 0.0009, 0.25], ["Ba", "8c", 0.0146, 0.3343, 0.0966], ["Ti", "4a", 0.0271, 0, 0], ["Ti", "8c", 0.0237, 0.3314, 0.8461], ["O", "4b", 0, 0.5208, 0.25], ["O", "8c", 0.0004, 0.1644, 0.9196], ["O", "8c", 0.2244, 0.2557, 0.7532], ["O", "8c", 0.2473, 0.0822, 0.0806], ["O", "8c", 0.2489, 0.0844, 0.4191]], "relaxed_in": "r²SCAN", "starting_structure": "a calculated one from the Materials Project", "slab": {"atoms": 60, "thickness_A": 28.0, "surface_cell": {"a": 5.73, "b": 5.73, "gamma": 119.7}}}, "ground_state": {"method": "r²SCAN", "program": "dft", "energy_above_hull_meV_per_atom": 6, "magnetic_order": "none"}, "notes_on_the_results": {"notes": ["Relaxing moves O atoms by up to 1.8 Å, so the values are of a face that has rearranged, and may no longer end as it was cut."]}, "run_times": {"this_property": ["The learned potential PET-OMat, first guess at the structure, which DFT may not use (30 atoms): 9 s on 4 vCPUs (Intel Xeon).", "The learned potential PET-OMat, screening and relaxations of candidate slabs, 3 runs (at most 128 atoms): from 2.2 min (1 face) to 8.5 min (12 faces) on 16 vCPUs, summing to 13 min.", "r²SCAN relaxation in a fixed cell, 6 runs (cell with vacuum): from 21 s (30 atoms, 9 k-points, 8 steps) to 3.3 min (150 atoms, 6 k-points, 8 steps) on 16 vCPUs (AMD EPYC), summing to 8.3 min.", "r²SCAN single point, 9 runs (cell with vacuum): from 14 s (30 atoms, 16 k-points) to 2.4 min (150 atoms, 8 k-points) on 16 vCPUs (AMD EPYC), summing to 7.9 min.", "r²SCAN single point, 4 runs (30 atoms): from 19 s (32 k-points) to 44 s (40 k-points) on 4 vCPUs (AMD EPYC), summing to 2.1 min.", "r²SCAN single point with band energies, 3 runs (cell with vacuum): from 84 s (60 atoms, 16 k-points, bands at 38 k-points) to 3.0 min (150 atoms, 8 k-points, bands at 18 k-points) on 16 vCPUs (AMD EPYC), summing to 7.4 min.", "r²SCAN single point with band energies (30 atoms, 32 k-points, bands at 1 k-point): 27 s on 4 vCPUs (AMD EPYC).", "HSE06 single point (30 atoms, 32 k-points): 43 s on 16 vCPUs (AMD EPYC).", "HSE06 single point, 3 runs (cell with vacuum): from 37 s (30 atoms, 9 k-points) to 2.6 min (90 atoms, 3 k-points) on 16 vCPUs (AMD EPYC), summing to 5.2 min.", "Together these used 11 vCPU-hours.", "These runs were for 3 cuts of its faces together."]}}